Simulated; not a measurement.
{"series": "AlN with 2n Mg on cation sites and n Ta on cation sites, in a cell of 48 formula units, as a film at -2% strain", "what_changes": "the number n", "about": "These values are gathered from the members' own records, and the series may have further members that aren't given here. A pair of members is compared in the methods that have both. The methods disagree on it if two put it in opposite orders, each by more than any stated margin, and it's otherwise too close to tell if one is within that margin. Signs are counted likewise. A percentage is null where the mean size is within the margin. Agreement between methods doesn't show that they're right.", "quantities": [{"quantity": "the wurtzite phase's gap, in eV", "methods_and_checks": ["DFT, from structures that the learned potential PET-MAD proposed. Each semilocal functional has its own relaxations, and any other method is a single point on those of r²SCAN+rVV10. A film is a bulk cell, strained from its own composition's stress-free wurtzite phase. The gap counts a defect's level. The nearest checks against measurements follow. The HSE06 gap, against AlScN, AlBN, AlYN and ZnMgO films: 12% off on 13 values (mark 10%); the changes are 39% off; 7 of 8 go the right way. This missed our marks."], "members": [{"member": "n = 0 (Al48N48)", "r²SCAN+rVV10": 5.27, "r²SCAN": 5.27, "PBEsol": 4.45, "LDA": 4.77, "HSE06": 6.02, "G₀W₀@r²SCAN": 6.83}, {"member": "n = 4 (Al36Mg8Ta4N48)", "r²SCAN+rVV10": 2.12, "r²SCAN": 2.13, "PBEsol": 1.77, "LDA": 1.75, "HSE06": 2.95}, {"member": "n = 6 (Al30Mg12Ta6N48)", "r²SCAN+rVV10": 1.81, "r²SCAN": 1.81, "PBEsol": 1.52, "LDA": 1.5, "HSE06": 2.65}], "agreement": {"margin": 0.03, "all methods": {"on_each_member's_sign": {"agree": 3, "disagree": 0}, "on_each_pair's_order": {"agree": 3, "disagree": 0}}, "r²SCAN against r²SCAN+rVV10": {"on_each_member's_sign": {"agree": 3, "disagree": 0}, "on_each_pair's_order": {"agree": 3, "disagree": 0}, "mean_difference": 0.00333, "mean_absolute_difference_as_percent_of_the_mean_size": 0.1, "mean_absolute_difference_in_changes_between_members_as_percent_of_their_mean_size": 0.3}, "PBEsol against r²SCAN+rVV10": {"on_each_member's_sign": {"agree": 3, "disagree": 0}, "on_each_pair's_order": {"agree": 3, "disagree": 0}, "mean_difference": -0.487, "mean_absolute_difference_as_percent_of_the_mean_size": 15.9, "mean_absolute_difference_in_changes_between_members_as_percent_of_their_mean_size": 15.3}, "LDA against r²SCAN+rVV10": {"on_each_member's_sign": {"agree": 3, "disagree": 0}, "on_each_pair's_order": {"agree": 3, "disagree": 0}, "mean_difference": -0.393, "mean_absolute_difference_as_percent_of_the_mean_size": 12.8, "mean_absolute_difference_in_changes_between_members_as_percent_of_their_mean_size": 5.5}, "HSE06 against r²SCAN+rVV10": {"on_each_member's_sign": {"agree": 3, "disagree": 0}, "on_each_pair's_order": {"agree": 3, "disagree": 0}, "mean_difference": 0.807, "mean_absolute_difference_as_percent_of_the_mean_size": 26.3, "mean_absolute_difference_in_changes_between_members_as_percent_of_their_mean_size": 2.6}}}, {"quantity": "the barrier to uniform reversal by the layered hexagonal structure, in meV per formula unit", "methods_and_checks": ["DFT, from structures that the learned potential PET-MAD proposed. Each semilocal functional has its own relaxations, and any other method is a single point on those of r²SCAN+rVV10. A film is a bulk cell, strained from its own composition's stress-free wurtzite phase. A barrier is its top over the starting state, so it leaves out the larger climb from any lower structure on the way. Barriers have no measured values. The nearest checks against measurements follow, for r²SCAN+rVV10. The steepest slope of a uniform reversal's energy against its polarisation, in stress-free cells, against alloy films' coercive fields: 4.0 times as large on 9 values (mark 50%). This missed our marks. In clamped AlScN it's 6 times. Films switch by nuclei and moving walls. That slope's relative changes, against those of coercive fields: the changes are 39% off; 12 of 14 go the right way. This met our marks."], "members": [{"member": "n = 0 (Al48N48)", "r²SCAN+rVV10": 609.6, "r²SCAN": 611.4, "PBEsol": 567.5, "LDA": 583.8, "HSE06": 603.5, "RPA@r²SCAN": 605.1}, {"member": "n = 4 (Al36Mg8Ta4N48)", "r²SCAN+rVV10": 476.2, "r²SCAN": 480.4, "PBEsol": 438.2, "LDA": 444.3, "HSE06": 474.6}, {"member": "n = 6 (Al30Mg12Ta6N48)", "r²SCAN+rVV10": 373.5, "r²SCAN": 379.8, "PBEsol": 339.7, "LDA": 339.4, "HSE06": 373.9}], "agreement": {"margin": 2.0, "all methods": {"on_each_member's_sign": {"agree": 3, "disagree": 0}, "on_each_pair's_order": {"agree": 3, "disagree": 0}}, "r²SCAN against r²SCAN+rVV10": {"on_each_member's_sign": {"agree": 3, "disagree": 0}, "on_each_pair's_order": {"agree": 3, "disagree": 0}, "mean_difference": 4.1, "mean_absolute_difference_as_percent_of_the_mean_size": 0.8, "mean_absolute_difference_in_changes_between_members_as_percent_of_their_mean_size": 1.9}, "PBEsol against r²SCAN+rVV10": {"on_each_member's_sign": {"agree": 3, "disagree": 0}, "on_each_pair's_order": {"agree": 3, "disagree": 0}, "mean_difference": -38.0, "mean_absolute_difference_as_percent_of_the_mean_size": 7.8, "mean_absolute_difference_in_changes_between_members_as_percent_of_their_mean_size": 3.5}, "LDA against r²SCAN+rVV10": {"on_each_member's_sign": {"agree": 3, "disagree": 0}, "on_each_pair's_order": {"agree": 3, "disagree": 0}, "mean_difference": -30.6, "mean_absolute_difference_as_percent_of_the_mean_size": 6.3, "mean_absolute_difference_in_changes_between_members_as_percent_of_their_mean_size": 3.5}, "HSE06 against r²SCAN+rVV10": {"on_each_member's_sign": {"agree": 3, "disagree": 0}, "on_each_pair's_order": {"agree": 3, "disagree": 0}, "mean_difference": -2.43, "mean_absolute_difference_as_percent_of_the_mean_size": 0.6, "mean_absolute_difference_in_changes_between_members_as_percent_of_their_mean_size": 2.8}}}, {"quantity": "the barrier on the lowest free path found, in meV per formula unit", "methods_and_checks": ["DFT, from structures that the learned potential PET-MAD proposed. Each semilocal functional has its own relaxations, and any other method is a single point on those of r²SCAN+rVV10. A film is a bulk cell, strained from its own composition's stress-free wurtzite phase. A barrier is its top over the starting state, so it leaves out the larger climb from any lower structure on the way. On a free path the rows of atoms needn't reverse in step, so its barrier depends on the cell's size. The main method is r²SCAN+rVV10. The other methods have only the saddle that is highest in the main one. Barriers have no measured values. The nearest checks against measurements follow, for r²SCAN+rVV10. The steepest slope of a uniform reversal's energy against its polarisation, in stress-free cells, against alloy films' coercive fields: 4.0 times as large on 9 values (mark 50%). This missed our marks. In clamped AlScN it's 6 times. Films switch by nuclei and moving walls. That slope's relative changes, against those of coercive fields: the changes are 39% off; 12 of 14 go the right way. This met our marks."], "members": [{"member": "n = 0 (Al48N48)", "r²SCAN+rVV10": 106.1, "r²SCAN": 101.7, "PBEsol": 104.1, "LDA": 108.2, "HSE06": 102.7}, {"member": "n = 4 (Al36Mg8Ta4N48)", "r²SCAN+rVV10": 89.8, "r²SCAN": 86.0, "PBEsol": 87.4, "LDA": 90.7, "HSE06": 86.5}, {"member": "n = 6 (Al30Mg12Ta6N48)", "r²SCAN+rVV10": 65.9, "r²SCAN": 61.3, "PBEsol": 64.0, "LDA": 67.0, "HSE06": 60.2}], "agreement": {"margin": 2.0, "all methods": {"on_each_member's_sign": {"agree": 3, "disagree": 0}, "on_each_pair's_order": {"agree": 3, "disagree": 0}}, "r²SCAN against r²SCAN+rVV10": {"on_each_member's_sign": {"agree": 3, "disagree": 0}, "on_each_pair's_order": {"agree": 3, "disagree": 0}, "mean_difference": -4.27, "mean_absolute_difference_as_percent_of_the_mean_size": 4.9, "mean_absolute_difference_in_changes_between_members_as_percent_of_their_mean_size": 2.0}, "PBEsol against r²SCAN+rVV10": {"on_each_member's_sign": {"agree": 3, "disagree": 0}, "on_each_pair's_order": {"agree": 3, "disagree": 0}, "mean_difference": -2.1, "mean_absolute_difference_as_percent_of_the_mean_size": 2.4, "mean_absolute_difference_in_changes_between_members_as_percent_of_their_mean_size": 1.2}, "LDA against r²SCAN+rVV10": {"on_each_member's_sign": {"agree": 3, "disagree": 0}, "on_each_pair's_order": {"agree": 3, "disagree": 0}, "mean_difference": 1.37, "mean_absolute_difference_as_percent_of_the_mean_size": 1.6, "mean_absolute_difference_in_changes_between_members_as_percent_of_their_mean_size": 3.0}, "HSE06 against r²SCAN+rVV10": {"on_each_member's_sign": {"agree": 3, "disagree": 0}, "on_each_pair's_order": {"agree": 3, "disagree": 0}, "mean_difference": -4.13, "mean_absolute_difference_as_percent_of_the_mean_size": 4.7, "mean_absolute_difference_in_changes_between_members_as_percent_of_their_mean_size": 6.0}}}, {"quantity": "the polarisation that reverses by the layered hexagonal structure, in μC/cm²", "methods_and_checks": ["DFT, from structures that the learned potential PET-MAD proposed. Each semilocal functional has its own relaxations, and any other method is a single point on those of r²SCAN+rVV10. A film is a bulk cell, strained from its own composition's stress-free wurtzite phase. The nearest checks against measurements follow, for r²SCAN+rVV10. The polarisation, against the remanent one of AlScN, AlBN, AlYN, AlGdN, GaScN and ZnMgO films: 7% off on 15 values (mark 10%); the changes are 37% off; 6 of 6 go the right way. This met our marks."], "members": [{"member": "n = 0 (Al48N48)", "r²SCAN+rVV10": 144.7, "r²SCAN": 144.4, "PBEsol": 143.8, "LDA": 146.3}, {"member": "n = 4 (Al36Mg8Ta4N48)", "r²SCAN+rVV10": 137.5, "r²SCAN": 137.2, "PBEsol": 136.6, "LDA": 138.7}, {"member": "n = 6 (Al30Mg12Ta6N48)", "r²SCAN+rVV10": 133.1, "r²SCAN": 132.9, "PBEsol": 132.2, "LDA": 133.9}], "agreement": {"margin": 0.3, "all methods": {"on_each_member's_sign": {"agree": 3, "disagree": 0}, "on_each_pair's_order": {"agree": 3, "disagree": 0}}, "r²SCAN against r²SCAN+rVV10": {"on_each_member's_sign": {"agree": 3, "disagree": 0}, "on_each_pair's_order": {"agree": 3, "disagree": 0}, "mean_difference": -0.267, "mean_absolute_difference_as_percent_of_the_mean_size": 0.2, "mean_absolute_difference_in_changes_between_members_as_percent_of_their_mean_size": 0.9}, "PBEsol against r²SCAN+rVV10": {"on_each_member's_sign": {"agree": 3, "disagree": 0}, "on_each_pair's_order": {"agree": 3, "disagree": 0}, "mean_difference": -0.9, "mean_absolute_difference_as_percent_of_the_mean_size": 0.7, "mean_absolute_difference_in_changes_between_members_as_percent_of_their_mean_size": 0.0}, "LDA against r²SCAN+rVV10": {"on_each_member's_sign": {"agree": 3, "disagree": 0}, "on_each_pair's_order": {"agree": 3, "disagree": 0}, "mean_difference": 1.2, "mean_absolute_difference_as_percent_of_the_mean_size": 0.9, "mean_absolute_difference_in_changes_between_members_as_percent_of_their_mean_size": 6.9}}}]}